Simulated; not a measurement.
{"formula": "AsSe", "space_group": "P2_12_12_1", "property": "electric field gradients and quadrupole couplings", "method": {"name": "r²SCAN+rVV10", "program": "dft", "known_error": "In our tests on 74 crystals, 83 quadrupole couplings of various elements lay typically 10% from the measured ones, and within 25% four times in five, though small ones can be far off."}, "notes": ["The gradients are for atoms at rest. Vzz is the tensor's principal value of largest size. A coupling is the size of eQVzz/h, for the isotope's tabulated quadrupole moment Q (Stone, IAEA, INDC(NDS)-0833, 2021). A site's number counts its element's sites in the structure's order."], "caution": "The crystal's structure or ground state is in some doubt; see the notes after the results.", "values": {"sites": {"As1": {"Vzz_1e21_V_per_m2": -22.6, "asymmetry": 0.21, "Vzz_axis": "at 42° to its shortest bond (to As)", "isotope": "75As", "quadrupole_coupling_size_MHz": 170, "highest_NQR_line_MHz": 85.6}, "As2": {"Vzz_1e21_V_per_m2": -19.9, "asymmetry": 0.51, "Vzz_axis": "towards a neighbouring As", "isotope": "75As", "quadrupole_coupling_size_MHz": 150, "highest_NQR_line_MHz": 78.0}, "Se1": {"Vzz_1e21_V_per_m2": -37.5, "asymmetry": 0.17}, "Se2": {"Vzz_1e21_V_per_m2": -37.7, "asymmetry": 0.3}}}, "structure": {"cell": {"a": 5.803, "b": 6.967, "c": 10.94}, "sites": [["As", "4a", 0.0697, 0.1264, 0.1966], ["As", "4a", 0.2128, 0.584, 0.1401], ["Se", "4a", 0.101, 0.8795, 0.4329], ["Se", "4a", 0.1501, 0.6521, 0.789]], "relaxed_in": "r²SCAN+rVV10", "starting_structure": "a calculated one from the Alexandria database"}, "ground_state": {"method": "r²SCAN+rVV10", "program": "dft", "energy_above_hull_meV_per_atom": 115, "magnetic_order": "none"}, "notes_on_the_results": {"notes": ["By Löwdin's projections, As1's p orbital along the axis of Vzz holds 1.19 electrons, and the two across it 0.85 each on average; As2's p orbital along the axis of Vzz holds 1.14 electrons, and the two across it 0.89 each on average. These counts move charge from anions to cations, so they compare only between sites with like neighbours, and to about 0.03 electron. In our tests such counts followed large changes of a gradient, but not always those of about 10%.", "The remaining notes are on the crystal's structure and ground state.", "The crystal's relaxation moved far from the starting structure.", "Another structure of this formula, a measured one (COD 9013605) in space group P2_1/c, made of separate As₄Se₄ molecules, lies 110 meV per atom below the crystal.", "At its size, the gap in r²SCAN+rVV10 is typically 20 to 40% too narrow, by our tests, and can be under half the real one."]}, "run_times": {"this_property": ["r²SCAN+rVV10 single point with electric field gradients (16 atoms, 96 k-points): 14 s on 16 vCPUs (AMD EPYC).", "r²SCAN+rVV10 single point (16 atoms, 96 k-points): 23 s on 16 vCPUs (AMD EPYC).", "Together these used 9.9 vCPU-minutes."]}}